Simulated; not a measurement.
{"formula": "TiCrPt6", "space_group": "P4/mmm", "property": "orbital make-up of the electronic states", "method": {"name": "r²SCAN, with Löwdin's projections of the states", "program": "our DFT code", "known_error": "In our tests on 61 crystals, our DFT code and VASP agreed within 0.05 eV on a centre and 1 point on a share nine times in ten, but another choice of orbitals often changes a share by 10 to 60% of itself, and typically moves a centre by 0.1 eV, or by 0.3 for an early metal's d and 0.7 for a metal's p."}, "notes": ["Our DFT code projects the states on free atoms' orbitals, made orthogonal by Löwdin's method, and our own script averages over energy, so counts and shares are approximate.", "A shell's centre is the mean energy of the middle 80% of its filled states, over all its element's atoms, and its marks are the means around their 10% and 90% points. Its count includes its share of the bonds, so a formally empty shell has one too.", "Energies are from the Fermi level, and states are counted down to −12 eV, or −17 for Ti 3d and Cr 3d. A shell may have gaps between its marks, so its centre is a mean and needn't be a level. Weight in a distant band can pull a mark far out, and the centre too.", "Densities of states are of both spins, and are converged to about 5%, except beside narrow peaks and in dips. Those at the Fermi level are averaged over about 0.1 eV, so beside a steep edge they take in its tail.", "The rest of the states lies in shells that aren't named, such as most elements' outer s, or in no orbital, as between the atoms. Most metals' empty p shells aren't projected on, so their neighbours' counts and shares take in part of that weight.", "These states are calculated without spin–orbit coupling, which would split Pt 5d.", "The remaining notes are on the crystal's structure and ground state.", "r²SCAN can give a metal moments that are too large, or that the real one lacks, and can choose the wrong order."], "caution": "The crystal's structure or ground state is in some doubt; see the notes after the results.", "structure": {"cell": {"a": 3.91, "c": 7.829}, "sites": [["Ti", "1a", 0, 0, 0], ["Cr", "1b", 0, 0, 0.5], ["Pt", "1c", 0.5, 0.5, 0], ["Pt", "1d", 0.5, 0.5, 0.5], ["Pt", "4i", 0, 0.5, 0.2461]], "relaxed_in": "r²SCAN", "starting_structure": "a calculated one from the Alexandria database"}, "values": {"filled_shells": {"Ti 3d": {"electrons_per_atom": 2.7, "centre_eV": -3.06, "lower_mark_eV": -6.2, "upper_mark_eV": -0.7}, "Cr 3d": {"electrons_per_atom": 4.9, "centre_eV": -1.82, "lower_mark_eV": -5.1, "upper_mark_eV": -0.3}, "Pt 5d": {"electrons_per_atom": 8.9, "centre_eV": -3.73, "lower_mark_eV": -6.1, "upper_mark_eV": -1.2}}, "states_at_the_fermi_level_per_eV_per_atom": 0.83, "mean_states_per_eV_per_atom_in_ranges_from_the_fermi_level": {"−1.5 to 0 eV": 0.91, "−0.3 to 0 eV": 1.02, "0 to 0.3 eV": 0.65, "0 to 1.5 eV": 0.67}, "shares_at_the_fermi_level_percent": {"Pt 5d": 72, "Cr 3d": 17, "Ti 3d": 4, "the rest": 6}, "states_at_the_fermi_level_per_eV_per_atom_of_its_element": {"Ti 3d": 0.26, "Cr 3d": 1.14, "Pt 5d": 0.8}}, "ground_state": {"method": "r²SCAN", "program": "our DFT code", "energy_above_hull_meV_per_atom": 0, "magnetic_order": "ferromagnetic", "kind_of_order_is_decided_in_this_method": false}, "notes_on_the_results": {"notes": ["Within 1.5 eV of the Fermi level the density of states, per eV and atom and averaged over about 0.1 eV, is highest (1.55) at the upper end of that range. Within 1.5 eV of the Fermi level it is lowest (0.21) at +0.65 eV.", "The remaining notes are on the crystal's structure and ground state.", "The magnetic order is undecided, since the lowest states are too close to rank with confidence."]}, "run_times": {"this_property": ["Our DFT code, r²SCAN single point with density of states, 2 runs (8 atoms, 2,601-point k-mesh for the density of states, spin-polarised): 20 s (405 k-points) and 61 s (1,372 k-points) on 16 vCPUs (AMD EPYC)."]}}